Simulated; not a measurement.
{"formula": "CaIn", "space_group": "Cmmm", "property": "Bader charges", "method": {"name": "r²SCAN, with Bader's analysis of the density", "program": "our DFT code", "known_error": "In our tests on over 100 crystals, our DFT code's and VASP's mean charges of an element differed by 0.01 e in the median, and by about 0.3 e at most, in perchlorates, where our DFT code's match a calculation with all the electrons."}, "notes": ["A Bader charge is not an oxidation state: in a salt it's usually smaller, and in an alloy it also counts how the atoms share the space.", "Our own script averages the atoms' charges, and gives any maximum of the density on a bond between two like atoms of a non-metal or metalloid to those atoms.", "Electrons between the atoms, as in an electride, count as an atom's unless the density has a maximum there."], "values": {"mean_charges_e": {"Ca": 1.3, "In": -1.3}, "mean_basin_volumes_Å3": {"Ca": 15.8, "In": 40.7}}, "structure": {"cell": {"a": 7.418, "b": 8.252, "c": 3.689}, "sites": [["Ca", "4i", 0, 0.2221, 0], ["In", "4h", 0.289, 0, 0.5]], "relaxed_in": "r²SCAN", "starting_structure": "a calculated one from the Alexandria database"}, "ground_state": {"method": "r²SCAN", "program": "our DFT code", "energy_above_hull_meV_per_atom": 0, "magnetic_order": "none"}, "run_times": {"this_property": ["Our DFT code, r²SCAN single point with Bader charges (4 atoms, 1,872 k-points): 21 s on 4 vCPUs (Intel Xeon)."]}}